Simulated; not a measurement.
{"formula": "Mn2Fe4Al2C", "space_group": "P4/mmm", "property": "plasma frequency and Fermi velocity", "method": {"name": "r²SCAN", "program": "The DFT code and BoltzTraP2 26.3.1", "known_error": "In our tests on 28 metals, its plasma frequencies missed the measured ones by 13% in the median and were mostly too high, most of all in the magnets Fe and FeSn, at 1.7 and 2.6 times the measured."}, "notes": ["BoltzTraP2 interpolated the bands from 450 irreducible k-points. The sums over the Fermi surface are at 300 K, without spin–orbit coupling. The plasma frequency is Drude's, unscreened. All electrons are taken to have one mean free path λ, which isn't calculated. Correlations that make electrons heavier are left out.", "These are the figures of the magnetic order that is given, and can change much with that order.", "The remaining notes are on the crystal's structure and ground state.", "r²SCAN puts the magnetic metals Cr, Fe and Co too low in energy beside many of their compounds, so one that has been made can seem unstable, most of all where that element is among its competing phases.", "r²SCAN can give a metal moments that are too large, or that the real one lacks, and can choose the wrong order."], "values": {"plasma_frequency_eV": 4.06, "rms_fermi_velocity_1e5_m_per_s": 3.26, "resistivity_times_mean_free_path_1e-16_ohm_m2": 12.0, "lowest_plasma_frequency_eV": 3.44, "highest_plasma_frequency_eV": 4.33, "resistivity_times_mean_free_path_along_best_axis_1e-16_ohm_m2": 11.1, "resistivity_times_mean_free_path_along_worst_axis_1e-16_ohm_m2": 14.4, "spin_polarisation_of_current_percent": 51}, "structure": {"cell": {"a": 3.992, "c": 6.73}, "sites": [["Mn", "2e", 0, 0.5, 0.5], ["Fe", "2f", 0, 0.5, 0], ["Fe", "2g", 0, 0, 0.2162], ["Al", "2h", 0.5, 0.5, 0.2326], ["C", "1b", 0, 0, 0.5]], "relaxed_in": "r²SCAN", "starting_structure": "a calculated one, made by putting other elements into a structure from the Materials Project or the Crystallography Open Database and relaxing it with the learned potential PET-OMat"}, "ground_state": {"method": "r²SCAN", "program": "dft", "energy_above_hull_meV_per_atom": 41, "magnetic_order": "ferromagnetic"}, "notes_on_the_results": {"notes": ["The plasma frequency is 4.33 eV in the ab plane and 3.44 along c, with a root mean square of 4.06.", "The resistivity times λ is 11.1 × 10⁻¹⁶ Ω m² in the ab plane and 14.4 along c, with a harmonic mean of 12.0.", "The mean plasma frequency is 3.53 eV for the majority spin and 2.01 eV for the minority spin, which add in squares. In these sums the two spins have 0.22 and 0.49 states per eV and atom, with root-mean-square velocities of 5.12 and 1.94 × 10⁵ m/s. With one relaxation time, the current's spin polarisation is 51%, in favour of the majority spin."]}, "run_times": {"this_property": ["r²SCAN single point with band energies, 5 runs (9 atoms, 810 k-points, spin-polarised): from 14 s (bands at 75 k-points) to 18 s (bands at 450 k-points) on 16 vCPUs (AMD EPYC), summing to 82 s.", "BoltzTraP2, band interpolation and Boltzmann transport, 3 runs (9 atoms, 12 bands): from 7 s (75 irreducible k-points) to 10 s (450 irreducible k-points) on 4 vCPUs (AMD EPYC), summing to 26 s.", "Together these used 24 vCPU-minutes."]}}